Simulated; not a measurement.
{"formula": "Ag2BiSnSe4", "space_group": "R3m", "property": "relaxed structure and formation energy", "method": {"name": "r²SCAN", "program": "dft", "known_error": "On compounds other than oxides and halides in our tests, it missed measured formation enthalpies by 0.06 eV per atom and volumes by 1.6% on average. Its competing phases and elements may have used any of our builds. Put on one zero, their energies agreed within 0.13 meV per atom in nine of ten, but about one magnetic run in fifty ended in another state."}, "notes": ["A learned potential took the relaxation's first steps, and DFT finished it. No distortion of lower symmetry was looked for, except any that an order of spins or orbitals brings, so the crystal may be unstable against one.", "The values with spin–orbit coupling rest on a further run, with no atom moved. All the others leave it out. In our tests on four compounds of Pb, formation energies lay 0.12 eV per atom below measured enthalpies on average without the coupling, and 0.03 below with it.", "The hull is built from a list of measured and predicted phases of these elements, in the same method. Most of those were relaxed by a learned potential and then loosely by DFT, which in a few left the potential's cell as it was.", "In our tests the cohesive energies of 22 transition metals missed by 0.4 eV per atom on average, and a compound carries its elements' errors in proportion.", "Without spin–orbit coupling, which lowers free atoms of Tl, Pb, Bi and Po, the cohesive energy is too high.", "The states at the Fermi level are averaged over about 0.1 eV.", "A label such as Ag1 counts that element's sites, in the structure's order.", "Our list of phases has no other structure of this formula, so none was compared.", "The relaxed crystal is itself among the listed phases, one from the Materials Project."], "structure": {"cell": {"a": 4.109, "c": 40.212}, "sites": [["Ag", "3a", 0, 0, 0], ["Ag", "3a", 0, 0, 0.2665], ["Bi", "3a", 0, 0, 0.512], ["Sn", "3a", 0, 0, 0.7503], ["Se", "3a", 0, 0, 0.1332], ["Se", "3a", 0, 0, 0.3783], ["Se", "3a", 0, 0, 0.6331], ["Se", "3a", 0, 0, 0.8877]], "relaxed_in": "r²SCAN", "before_relaxation": {"source": "a calculated one from the Alexandria database", "space_group": "R3m", "cell": {"a": 4.129, "c": 40.479}, "sites": [["Ag", "3a", 0, 0, 0], ["Ag", "3a", 0, 0, 0.2647], ["Bi", "3a", 0, 0, 0.5107], ["Sn", "3a", 0, 0, 0.7501], ["Se", "3a", 0, 0, 0.1321], ["Se", "3a", 0, 0, 0.3771], ["Se", "3a", 0, 0, 0.6318], ["Se", "3a", 0, 0, 0.8869]]}}, "values": {"formation_energy_eV_per_atom": -0.26, "energy_above_hull_meV_per_atom": 72, "cohesive_energy_eV_per_atom": 2.93, "band_gap_eV": 0.0, "states_at_fermi_level_per_eV_per_atom": 0.44, "unenhanced_sommerfeld_coefficient_mJ_per_K2_per_mol_of_atoms": 1.04, "density_g_per_cm3": 7.28, "volume_Å3_per_atom": 24.49, "magnetic_order": "none", "formation_energy_with_spin_orbit_eV_per_atom": -0.228, "band_gap_with_spin_orbit_eV": 0.0, "states_at_fermi_level_with_spin_orbit_per_eV_per_atom": 0.45, "dimensions_of_bonding": 3, "is_polar": true, "nearest_neighbours_Å": {"Ag–Se": 2.72, "Sn–Se": 2.84, "Bi–Se": 2.92}, "neighbours": {"Ag1 and Ag2": "6 Se at 2.72 to 2.99 Å [AgSe₆ octahedron, angles 87 to 98°]", "Bi": "6 Se (3 at 2.92 and 3 at 3.00 Å) [BiSe₆ octahedron]", "Sn": "6 Se (3 at 2.84 and 3 at 3.10 Å) [SnSe₆ octahedron, angles 83 to 93°]", "Se1": "3 Bi at 3.00 Å and 3 Sn at 3.10 Å", "Se2": "3 Sn at 2.84 Å and 3 Ag at 2.98 Å", "Se3": "6 Ag (3 at 2.72 and 3 at 2.73 Å)", "Se4": "3 Bi at 2.92 Å and 3 Ag at 2.99 Å"}, "shortest_distances_of_other_pairs_Å": {"Ag–Ag": 3.58}, "lowest_mixture_of_other_formulas": [{"formula": "AgSnSe2", "space_group": "R-3m", "share_of_atoms": 0.333, "formation_energy_eV_per_atom": -0.337, "structure_is_from": "the Materials Project"}, {"formula": "Bi2Se3", "space_group": "R-3m", "share_of_atoms": 0.312, "formation_energy_eV_per_atom": -0.431, "structure_is_from": "the Materials Project"}, {"formula": "Ag8SnSe6", "space_group": "Pmn2_1", "share_of_atoms": 0.312, "formation_energy_eV_per_atom": -0.212, "structure_is_from": "the Materials Project"}, {"formula": "SnSe", "space_group": "Pnma", "share_of_atoms": 0.042, "formation_energy_eV_per_atom": -0.455, "structure_is_from": "the Materials Project"}], "energy_above_that_mixture_meV_per_atom": 72}, "notes_on_the_results": {"notes": ["Through its 6 Se, Ag1 shares edges with 9 Ag and 3 Sn, and corners with 3 Ag (Ag–Se–Ag 180°) and 3 Sn. Through its 6 Se, Ag2 shares edges with 9 Ag and 3 Bi, and corners with 3 Ag (Ag–Se–Ag 180°) and 3 Bi. Through its 6 Se, Bi shares edges with 3 Ag, 6 Bi and 3 Sn, and corners with 3 Ag and 3 Sn. Through its 6 Se, Sn shares edges with 3 Ag, 3 Bi and 6 Sn, and corners with 3 Ag and 3 Bi.", "The formation energy is relative to fcc Ag, rhombohedral Bi, grey Sn and trigonal Se.", "No lower state came from starting with parallel or opposed spins."]}, "run_times": {"relaxation_and_ground_state": ["The learned potential PET-MAD, first guess at the structure, which DFT may not use (8 atoms): 13 s on 4 vCPUs (AMD EPYC).", "r²SCAN single point, 6 runs (8 atoms): from 10 s (196 k-points, light settings) to 20 s (196 k-points, spin-polarised, light settings) on 4 vCPUs (AMD EPYC), summing to 90 s.", "r²SCAN single point, 3 runs (16 atoms, spin-polarised, light settings): from 13 s (100 k-points) to 24 s (98 k-points) on 16 vCPUs (AMD EPYC), summing to 61 s.", "r²SCAN relaxation, 2 runs (8 atoms): 12 s (256 k-points, 6 steps) and 15 s (432 k-points, 5 steps) on 16 vCPUs (AMD EPYC).", "r²SCAN single point with band energies (8 atoms, 256 k-points, bands at 111 k-points): 30 s on 4 vCPUs (AMD EPYC).", "r²SCAN single point with density of states (8 atoms, 98 k-points, 784-point k-mesh for the density of states): 26 s on 4 vCPUs (AMD EPYC).", "r²SCAN+SOC single point with density of states (8 atoms, 98 k-points, 784-point k-mesh for the density of states): 22 s on 16 vCPUs (AMD EPYC).", "Together these used 40 vCPU-minutes."]}}